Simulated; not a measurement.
{"material": "amorphous SiO₂/largely crystalline HfO₂ with an oxide layer of 75% Mo and 25% Ti", "family": "dipole layers between amorphous silica and largely crystalline hafnia", "design": {"dopant": "Mo", "codopant": "Ti", "share": 25}, "added_cations_1e14_per_cm2": {"Mo": 5.44, "Ti": 1.81}, "method": "Learned potentials made this structure. NEP89 quenched the two films, and PET-MAD relaxed them, and then, with every mass set to 25 u, melted the middle of the stack at 5000 K, held it at 3200 K for 4.5 ps, cooled it to 1400 K in 9 ps and then to 100 K, and relaxed it. r²SCAN at 500 eV (PAW, Γ point, dipole correction) then relaxed it for up to 12 steps, towards 0.12 eV/Å. Atoms tagged 0 stayed where the potentials put them, and those tagged 2 moved as one body. The undoped stacks' and crystalline oxides' values were calculated beforehand in the DFT code, with the same PAW files. A threshold shift is the vacuum step of a blank, which is the same stack with a layer of HfO₂, less this stack's.", "check_against_measurements": "This method missed its check: for six elements, differences between mean shifts were 0.32 V off, where 0.25 was allowed and predicting no change gives 0.44. That supports a large change's direction, and not its size. The other quantities are unchecked. No measured shift was compared for Mo. Measured with Ti alone, in other stacks: about +0.25 V for 1 nm of its oxide (Maeng et al., Applied Physics Letters 96, 082905, 2010).", "limits": "There is no silicon channel, gate metal or fixed charge, and the layer was put at the interface by hand. The potentials have no explicit long-range electrostatics. PET-MAD's energies favour large dipoles more than r²SCAN's do, so it probably exaggerates differences between layers. The slab's free faces can set its gap. The melt's height is fixed by an assumed volume for each oxide, which the added thickness mostly repeats.", "note": "This is one small glass. Its step scatters from glass to glass by 0.6 to 1.2 V, depending on the layer, so only the mean of many is a prediction. A state's shares are as the DFT code divides it among the atoms, and another division would give other shares.", "zero_of_the_shifts": "The blank only adds HfO₂ to HfO₂, which should shift nothing, yet its vacuum step lies 0.26 ± 0.05 V from that of the stack with no layer, for an unknown cause. So the zero of these shifts is unsure by about that much, and those from the blank were mostly more negative than the measured ones.", "threshold_shift_of_all_cells_V": {"mean": -0.298, "standard_error": 0.073, "cells": 119, "mean_from_the_stack_with_no_layer": -0.015}, "r2SCAN": {"vacuum_step_hafnia_less_silica_eV": -1.503, "slab_gap_eV": 2.735, "highest_filled_state_shares": {"Si": 0.0, "O": 0.95, "Hf": 0.05, "Mo": 0.0, "Ti": 0.0}, "lowest_empty_state_shares": {"Si": 0.0, "O": 0.36, "Hf": 0.02, "Mo": 0.57, "Ti": 0.05}, "threshold_shift_V": -0.519, "largest_force_left_eV_per_angstrom": 0.222, "dopants": {"Mo": {"effective_coordination_number": 3.88, "oxygen_bond_angstrom": 1.774, "share_of_its_oxygens_on_Si": 0.29, "share_of_its_oxygens_on_Hf": 0.25}, "Ti": {"effective_coordination_number": 4.38, "oxygen_bond_angstrom": 1.871, "share_of_its_oxygens_on_Si": 0.1, "share_of_its_oxygens_on_Hf": 0.7}}, "Si_O_Si_bridges": 43, "oxygens_on_one_Si": 10, "O_O_bonds": 0}, "structure_from_the_learned_potentials": {"cell_angstrom": [10.5, 10.5, 30.0], "elements": "Si O Si O Si O Si Si O O O Si O Si O O O Si O O O O Si O Si O O O O Si O O O O O O Si Si Si Si Si O O O O O Si O O O O O O O O O Si O O O Si Si O O O Si O Si O O Si Si O O Hf Hf O O Hf O Hf O O O O Hf Hf O Hf O Hf O O Hf O O O O O Hf O Hf O O O O Hf O O O O Hf O O Hf O O Hf Hf O O Hf O Hf Hf O Hf O O O Hf O O O Hf O O O O O O Hf Hf O O O Mo O Mo O Mo O Mo O O Mo Mo O O O O O O Ti Ti O O O O O O O O O", "tags": "010100001111110111111101100110010010111010000111100000100001010011010010121221122121122112221112211121211111221211112211122212121221221222121222111111111111111111111111111111", "positions_angstrom": [[3.743, 9.258, 7.133], [5.12, 3.485, 10.918], [0.996, 9.025, 6.292], [3.537, 1.588, 10.566], [5.669, 6.847, 7.299], [3.729, 0.395, 7.347], [1.188, 6.043, 5.972], [9.689, 3.949, 5.741], [9.086, 8.685, 12.373], [3.519, 9.835, 11.852], [1.886, 9.331, 15.578], [8.726, 1.008, 9.163], [1.164, 7.99, 10.237], [1.772, 4.52, 10.532], [6.398, 7.084, 8.724], [6.159, 4.114, 17.534], [1.756, 3.542, 11.804], [6.494, 4.169, 11.344], [0.343, 4.6, 9.76], [8.674, 10.087, 9.997], [6.16, 5.242, 12.524], [10.03, 2.722, 12.697], [3.985, 4.706, 6.094], [6.651, 9.419, 11.65], [1.108, 2.444, 12.754], [5.349, 4.508, 5.168], [6.988, 3.467, 7.002], [9.06, 2.148, 10.262], [1.506, 0.974, 12.233], [10.188, 5.199, 8.407], [9.614, 4.097, 7.368], [8.401, 0.707, 12.346], [8.946, 6.193, 8.691], [3.477, 3.138, 6.332], [2.309, 5.924, 11.108], [4.702, 2.614, 8.414], [5.872, 2.729, 16.781], [8.974, 7.041, 12.352], [4.076, 2.91, 9.855], [4.295, 1.884, 7.029], [8.763, 2.196, 11.856], [2.595, 9.152, 5.984], [4.532, 5.652, 7.344], [8.241, 4.316, 5.036], [0.747, 9.041, 7.902], [2.875, 3.938, 9.52], [1.32, 7.112, 11.564], [7.923, 6.901, 11.075], [10.39, 6.434, 11.853], [8.18, 1.117, 5.997], [0.695, 7.567, 5.625], [9.844, 1.242, 8.007], [0.072, 10.287, 5.804], [0.232, 5.026, 5.155], [1.771, 10.416, 9.87], [2.716, 5.594, 5.569], [6.854, 4.629, 5.85], [5.634, 1.477, 6.217], [7.288, 1.22, 8.408], [7.532, 3.193, 12.077], [9.772, 1.103, 6.355], [8.24, 9.805, 11.565], [5.046, 8.304, 6.797], [3.22, 8.6, 8.526], [7.075, 4.804, 9.974], [7.586, 6.301, 9.595], [6.85, 6.189, 6.36], [1.75, 8.983, 9.147], [0.929, 5.877, 7.583], [10.278, 2.436, 5.557], [2.581, 0.454, 11.143], [7.044, 1.832, 6.912], [3.821, 3.21, 19.249], [2.94, 3.152, 22.952], [5.318, 1.35, 19.701], [1.692, 6.643, 24.538], [5.795, 4.898, 24.962], [0.664, 6.635, 15.195], [2.587, 10.254, 20.865], [0.545, 4.894, 24.964], [1.692, 3.146, 24.538], [3.999, 1.357, 21.284], [8.19, 3.145, 22.952], [9.285, 3.962, 15.264], [9.336, 1.462, 21.254], [9.603, 8.394, 23.434], [6.942, 3.146, 24.539], [9.944, 1.764, 17.363], [10.442, 1.48, 19.527], [0.547, 8.394, 24.958], [4.354, 8.398, 23.434], [5.469, 10.147, 23.148], [4.24, 6.635, 19.51], [5.202, 4.765, 19.223], [6.134, 3.178, 20.027], [0.547, 1.396, 24.961], [8.189, 6.649, 22.952], [6.867, 1.245, 21.132], [1.048, 3.172, 19.289], [2.555, 3.276, 20.738], [2.988, 4.899, 24.91], [5.205, 8.492, 19.416], [0.218, 6.642, 23.148], [5.373, 1.095, 12.889], [6.9, 8.095, 20.672], [1.248, 8.067, 18.002], [7.881, 10.0, 20.812], [4.131, 8.516, 21.264], [0.22, 3.146, 23.148], [2.938, 10.145, 22.95], [9.337, 8.441, 21.351], [9.604, 4.894, 23.435], [3.983, 4.862, 21.314], [9.541, 1.164, 14.788], [2.414, 9.581, 17.511], [8.596, 7.086, 16.367], [8.239, 1.399, 24.91], [1.69, 10.144, 24.535], [0.017, 8.516, 19.506], [1.252, 10.38, 19.089], [4.143, 8.48, 17.391], [9.604, 1.396, 23.434], [5.796, 1.396, 24.964], [6.94, 6.647, 24.537], [7.888, 3.099, 20.919], [2.989, 8.396, 24.909], [2.858, 6.679, 20.914], [2.988, 1.398, 24.903], [9.441, 6.741, 19.468], [8.236, 4.897, 24.907], [4.354, 4.897, 23.435], [6.917, 5.467, 20.314], [8.239, 8.397, 24.91], [8.188, 10.148, 22.953], [10.275, 4.79, 19.332], [5.468, 3.146, 23.15], [2.939, 6.646, 22.952], [5.797, 8.399, 24.961], [6.394, 10.114, 19.356], [0.216, 10.145, 23.148], [5.447, 1.533, 17.724], [4.356, 1.396, 23.432], [6.942, 10.146, 24.539], [5.468, 6.648, 23.147], [5.946, 6.326, 15.173], [5.293, 9.373, 14.328], [5.198, 9.93, 12.72], [1.764, 2.566, 14.258], [9.046, 2.283, 15.928], [3.8, 10.137, 19.23], [9.579, 5.92, 15.686], [6.175, 7.197, 17.881], [4.941, 6.887, 16.624], [4.608, 2.903, 15.68], [10.138, 5.21, 17.306], [2.79, 2.596, 15.8], [4.9, 6.138, 13.527], [3.582, 5.073, 13.546], [3.657, 7.226, 15.091], [1.779, 7.936, 12.873], [2.111, 3.824, 16.694], [4.611, 7.481, 12.507], [4.094, 5.539, 17.237], [1.991, 7.838, 14.668], [8.125, 6.66, 20.898], [9.247, 10.121, 19.328], [1.483, 1.453, 21.02], [2.559, 1.136, 16.735], [1.576, 8.366, 20.808], [1.505, 5.28, 20.441], [9.01, 3.17, 19.287], [7.203, 2.21, 15.966], [8.762, 6.355, 13.808], [9.283, 4.852, 21.282]]}, "structure_after_r2SCAN": {"cell_angstrom": [10.5, 10.5, 30.0], "elements": "Si O Si O Si O Si Si O O O Si O Si O O O Si O O O O Si O Si O O O O Si O O O O O O Si Si Si Si Si O O O O O Si O O O O O O O O O Si O O O Si Si O O O Si O Si O O Si Si O O Hf Hf O O Hf O Hf O O O O Hf Hf O Hf O Hf O O Hf O O O O O Hf O Hf O O O O Hf O O O O Hf O O Hf O O Hf Hf O O Hf O Hf Hf O Hf O O O Hf O O O Hf O O O O O O Hf Hf O O O Mo O Mo O Mo O Mo O O Mo Mo O O O O O O Ti Ti O O O O O O O O O", "tags": "010100001111110111111101100110010010111010000111100000100001010011010010121221122121122112221112211121211111221211112211122212121221221222121222111111111111111111111111111111", "positions_angstrom": [[3.743, 9.258, 7.133], [5.1, 3.456, 10.908], [0.996, 9.025, 6.292], [3.35, 1.686, 10.452], [5.669, 6.847, 7.299], [3.729, 0.395, 7.347], [1.188, 6.043, 5.972], [9.689, 3.949, 5.741], [9.104, 8.843, 12.329], [3.522, 10.159, 12.092], [1.193, 10.06, 15.418], [8.718, 1.083, 9.163], [0.972, 7.861, 10.081], [1.806, 4.657, 10.53], [6.398, 7.084, 8.724], [5.387, 5.017, 17.616], [1.838, 3.648, 11.778], [6.402, 4.243, 11.369], [0.364, 4.653, 9.774], [8.67, 10.187, 10.012], [5.961, 5.323, 12.51], [9.984, 2.992, 12.588], [3.985, 4.706, 6.094], [6.646, 9.641, 11.755], [1.03, 2.622, 12.676], [5.349, 4.508, 5.168], [6.988, 3.467, 7.002], [8.969, 2.288, 10.216], [1.36, 1.127, 12.181], [10.188, 5.199, 8.407], [9.614, 4.097, 7.368], [8.48, 0.869, 12.33], [8.946, 6.193, 8.691], [3.477, 3.138, 6.332], [2.224, 6.064, 11.196], [4.702, 2.614, 8.414], [5.214, 3.647, 16.821], [8.844, 7.226, 12.297], [4.033, 2.982, 9.821], [4.295, 1.884, 7.029], [8.719, 2.369, 11.822], [2.595, 9.152, 5.984], [4.532, 5.652, 7.344], [8.241, 4.316, 5.036], [0.747, 9.041, 7.902], [2.945, 4.14, 9.514], [1.149, 7.222, 11.547], [7.867, 7.077, 10.997], [10.262, 6.502, 11.978], [8.18, 1.117, 5.997], [0.695, 7.567, 5.625], [9.844, 1.242, 8.007], [0.072, 10.287, 5.804], [0.232, 5.026, 5.155], [1.78, 10.26, 10.022], [2.716, 5.594, 5.569], [6.854, 4.629, 5.85], [5.634, 1.477, 6.217], [7.288, 1.22, 8.408], [7.471, 3.321, 12.124], [9.772, 1.103, 6.355], [8.234, 9.975, 11.577], [5.046, 8.304, 6.797], [3.22, 8.6, 8.526], [7.047, 4.881, 10.034], [7.584, 6.342, 9.58], [6.85, 6.189, 6.36], [1.728, 8.916, 9.155], [0.929, 5.877, 7.583], [10.278, 2.436, 5.557], [2.514, 0.552, 11.196], [7.044, 1.832, 6.912], [2.89, 3.98, 19.116], [1.927, 3.957, 22.864], [4.388, 2.16, 19.638], [0.679, 7.449, 24.45], [4.782, 5.703, 24.874], [0.214, 7.291, 15.124], [1.624, 11.029, 20.762], [-0.468, 5.7, 24.876], [0.679, 3.951, 24.45], [3.004, 2.188, 21.189], [7.177, 3.95, 22.864], [8.958, 4.594, 15.15], [8.362, 2.246, 21.168], [8.59, 9.199, 23.346], [5.929, 3.952, 24.451], [9.19, 2.491, 17.294], [9.517, 2.251, 19.445], [-0.466, 9.2, 24.87], [3.341, 9.203, 23.346], [4.456, 10.953, 23.06], [3.292, 7.436, 19.442], [4.256, 5.586, 19.206], [5.14, 4.012, 20.093], [-0.466, 2.202, 24.873], [7.176, 7.454, 22.864], [5.902, 2.034, 21.05], [0.117, 3.964, 19.234], [1.632, 4.027, 20.638], [1.975, 5.705, 24.822], [4.261, 9.293, 19.33], [-0.795, 7.448, 23.06], [5.476, 1.367, 13.01], [5.94, 8.91, 20.62], [0.316, 8.833, 17.896], [6.93, 10.801, 20.716], [3.138, 9.322, 21.18], [-0.793, 3.952, 23.06], [1.925, 10.951, 22.862], [8.377, 9.239, 21.251], [8.592, 5.699, 23.347], [2.999, 5.648, 21.217], [8.664, 1.828, 14.721], [1.538, 10.295, 17.409], [8.126, 7.911, 16.047], [7.226, 2.205, 24.822], [0.678, 10.95, 24.447], [-0.937, 9.307, 19.387], [0.318, 11.138, 18.998], [3.272, 9.232, 17.35], [8.592, 2.202, 23.346], [4.783, 2.201, 24.876], [5.927, 7.452, 24.449], [6.951, 3.871, 20.83], [1.976, 9.202, 24.821], [1.885, 7.479, 20.826], [1.975, 2.203, 24.815], [8.481, 7.528, 19.37], [7.223, 5.703, 24.819], [3.341, 5.703, 23.347], [5.934, 6.332, 20.235], [7.226, 9.202, 24.822], [7.175, 10.953, 22.865], [9.332, 5.576, 19.29], [4.455, 3.952, 23.062], [1.926, 7.452, 22.864], [4.784, 9.204, 24.873], [5.441, 10.901, 19.299], [-0.797, 10.95, 23.06], [4.86, 2.4, 17.722], [3.343, 2.202, 23.344], [5.929, 10.952, 24.451], [4.455, 7.454, 23.059], [5.382, 6.842, 15.21], [5.329, 9.66, 14.48], [5.235, 10.209, 12.87], [1.558, 2.772, 14.209], [8.361, 3.047, 15.832], [2.869, 10.935, 19.144], [9.099, 6.631, 15.591], [5.367, 8.101, 17.814], [4.231, 7.68, 16.506], [3.93, 3.774, 15.751], [9.358, 5.95, 17.263], [2.169, 3.27, 15.854], [4.822, 6.403, 13.478], [3.335, 5.623, 13.608], [3.073, 8.095, 15.039], [1.531, 8.307, 12.675], [1.229, 4.543, 16.393], [4.65, 7.821, 12.543], [3.331, 6.388, 17.16], [1.445, 8.564, 14.499], [7.165, 7.482, 20.811], [8.301, 10.917, 19.231], [0.509, 2.221, 20.938], [1.87, 1.886, 16.882], [0.601, 9.146, 20.707], [0.534, 6.093, 20.362], [8.072, 3.944, 19.186], [6.532, 3.297, 15.924], [8.334, 6.684, 13.725], [8.297, 5.642, 21.195]]}, "run_times": ["melt and quench of 2 cells with the learned potential PET-MAD, 64 runs (174 atoms): 2,381 to 6,620 s each on 4 vCPUs (AMD EPYC, Intel Xeon).", "r²SCAN relaxation, 127 runs (174 atoms): 99 to 1,526 s each on 16 vCPUs (AMD EPYC, Intel Xeon).", "HSE06 single point, 4 runs (174 atoms): 614 to 946 s each on 16 vCPUs (AMD EPYC, Intel Xeon)."]}